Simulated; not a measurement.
{"formula": "Mg2PdO4", "space_group": "Cmmm", "property": "large polarons", "method": {"name": "r²SCAN, by Fröhlich's model and Feynman's solution of it, from the band masses, the Born charges and the vibrations at Γ", "program": "dft", "known_error": "In our tests on six simple semiconductors and halides, the electrons' coupling lay within 20% of the value that follows from measurements in five (listed by Devreese, arXiv:cond-mat/0004497) and was half of it in CuCl (whose measured phonon we took from memory), and holes, edges of d or f bands and compounds of Pb, Bi or Po weren't tested."}, "notes": ["Masses are in electron masses, at the polar phonons' energy from each band edge, and α is the Fröhlich coupling. The model leaves out short-range forces, which can trap a carrier whatever its α.", "Here k is in the reciprocal vectors of the cell that is given.", "The remaining notes are on the crystal's structure and ground state.", "In our tests on compounds of Rh, Ir, Pd, Pt or Au with oxygen or a halogen, the gap in r²SCAN was typically 30 to 50% narrower than HSE06's, which may itself be too wide."], "values": {"electron_frohlich_coupling": null, "electron_polaron_binding_meV": null, "electron_polaron_mass_m_e": null, "hole_frohlich_coupling": 2.08, "hole_polaron_binding_meV": 150, "hole_polaron_mass_m_e": 3.0, "mean_longitudinal_polar_phonon_meV": 70}, "structure": {"cell": {"a": 5.951, "b": 8.487, "c": 3.001}, "sites": [["Mg", "4e", 0.25, 0.25, 0], ["Pd", "2c", 0.5, 0, 0.5], ["O", "4g", 0.2777, 0, 0], ["O", "4j", 0, 0.2635, 0.5]], "relaxed_in": "r²SCAN", "starting_structure": "a guess, made by putting other elements into another crystal's structure, and relaxing or resizing it with learned potentials"}, "ground_state": {"method": "r²SCAN", "program": "dft", "energy_above_hull_meV_per_atom": 0, "magnetic_order": "none"}, "notes_on_the_results": {"notes": ["ε∞ is 4.63 and ε₀ is 8.79, and 1/ε∞ − 1/ε₀, as a mean over directions, is 0.106. The longitudinal polar modes that screen most lie between 54 and 84 meV.", "Electrons, at the zone-boundary point k = (0, 1, 0): the conductivity mass is 0.77, and α uses ⟨√m⟩² = 0.78. Summed over the polar modes, α is 1.31, and with a mean phonon of 70 meV the length √(ħ/2mω) is 8.4 Å. The polaron is bound by 93.1 meV, and its mass is 0.99. None of these numbers for the electrons counts as a value, since in r²SCAN another valley at a point near k = (0.49, 0, 0.29), or a flat stretch of the band, lies within 0.05 eV of their edge, and the model leaves that out.", "Holes, at the zone-boundary point k = (0, 1, 0): the conductivity mass is 2.0, and α uses ⟨√m⟩² = 2.0. Summed over the polar modes, α is 2.08, and with a mean phonon of 70 meV the length √(ħ/2mω) is 5.2 Å. That is only a few atomic spacings, so the model's values are rough, and the carrier may well trap itself and hop. The polaron is bound by 150 meV, and its mass is 3.0."]}, "run_times": {"this_property": ["r²SCAN DFPT Γ-point phonons, permittivity and Born charges with their ground state (7 atoms, 224 k-points, further k-points of its own for the field's response): 25 s on 16 vCPUs (Intel Xeon).", "r²SCAN single point with band energies, 3 runs (7 atoms, 120 k-points): from 3 s (bands at 10 k-points) to 4 s (bands at 56 k-points) on 4 vCPUs (AMD EPYC), summing to 10 s.", "Together these used 7.3 vCPU-minutes."]}}